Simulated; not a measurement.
{"formula": "K4PtP2S8", "space_group": "P-1", "property": "relaxed structure and formation energy", "method": {"name": "r²SCAN+rVV10", "program": "dft"}, "notes": ["A learned potential took the relaxation's first steps, and DFT finished it. No distortion of lower symmetry was looked for, except any that an order of spins or orbitals brings, so the crystal may be unstable against one.", "The values with spin–orbit coupling rest on a further run, with no atom moved. All the others leave it out.", "The hull is built from a list of measured and predicted phases of these elements, in the same method. Most of those were relaxed by a learned potential and then loosely by DFT, which in a few left the potential's cell as it was.", "In our tests the cohesive energies of 22 transition metals missed by 0.4 eV per atom on average, and a compound carries its elements' errors in proportion.", "A label such as K1 counts that element's sites, in the structure's order.", "The formation energy is relative to bcc K, fcc Pt, black P (measured enthalpies usually start from red P or else from white P, which lies higher) and orthorhombic S₈.", "Our list of phases has no other structure of this formula, so none was compared.", "The gap in r²SCAN+rVV10 is typically 20 to 30% too narrow, by our tests."], "values": {"formation_energy_eV_per_atom": -0.991, "energy_above_hull_meV_per_atom": 0, "cohesive_energy_eV_per_atom": 3.76, "band_gap_eV": 2.3, "gap_is_direct": true, "least_direct_gap_eV": 2.3, "density_g_per_cm3": 2.92, "volume_Å3_per_atom": 25.43, "magnetic_order": "none", "formation_energy_with_spin_orbit_eV_per_atom": -0.986, "band_gap_with_spin_orbit_eV": 2.25, "least_direct_gap_with_spin_orbit_eV": 2.25, "dimensions_of_bonding": 3, "is_polar": false, "nearest_neighbours_Å": {"P–S": 2.01, "Pt–S": 2.34, "K–S": 3.08}, "neighbours": {"K1": "7 S at 3.08 to 3.60 Å [2 more S at 4.18 to 4.26 Å]", "K2": "8 S (7 at 3.19 to 3.36 and 1 at 3.82 Å) and 1 Pt at 3.41 Å [2 more S at 4.43 Å]", "Pt": "4 S at 2.34 Å [PtS₄ square, angles 82 to 98°]", "P": "4 S (1 at 2.01, 1 at 2.02 and 2 at 2.10 Å)", "S1": "1 P at 2.10 Å, 1 Pt at 2.34 Å (P–S–Pt 89°) and 3 K (1 at 3.19, 1 at 3.32 and 1 at 3.82 Å)", "S2": "1 P at 2.02 Å and 5 K at 3.16 to 3.60 Å", "S3": "1 P at 2.01 Å and 4 K at 3.08 to 3.36 Å", "S4": "1 P at 2.10 Å, 1 Pt at 2.34 Å (P–S–Pt 89°) and 3 K (1 at 3.32, 1 at 3.34 and 1 at 3.49 Å)"}, "shortest_distances_of_other_pairs_Å": {"K–P": 3.81}, "lowest_mixture_of_other_formulas": [{"formula": "K4P2S6", "space_group": "P2_1/c", "share_of_atoms": 0.8, "formation_energy_eV_per_atom": -1.123, "structure_is_from": "the Materials Project"}, {"formula": "PtS2", "space_group": "P-3m1", "share_of_atoms": 0.2, "formation_energy_eV_per_atom": -0.444, "structure_is_from": "the Materials Project"}], "energy_above_that_mixture_meV_per_atom": -4}, "structure": {"cell": {"a": 6.313, "b": 6.849, "c": 8.941, "alpha": 88.36, "beta": 82.43, "gamma": 84.55}, "sites": [["K", "2i", 0.2486, 0.7849, 0.5294], ["K", "2i", 0.2877, 0.3324, 0.1406], ["Pt", "1a", 0, 0, 0], ["P", "2i", 0.1762, 0.2707, 0.7352], ["S", "2i", 0.1355, 0.8064, 0.1915], ["S", "2i", 0.2446, 0.2618, 0.5084], ["S", "2i", 0.2263, 0.5285, 0.8192], ["S", "2i", 0.3268, 0.0357, 0.8488]], "relaxed_in": "r²SCAN+rVV10", "before_relaxation": {"source": "a guess, made by putting other elements into another crystal's structure, and relaxing or resizing it with learned potentials", "space_group": "P-1", "cell": {"a": 6.419, "b": 6.971, "c": 9.089, "alpha": 87.3, "beta": 83.06, "gamma": 85.06}, "sites": [["K", "2i", 0.2597, 0.7751, 0.5199], ["K", "2i", 0.2675, 0.3347, 0.1391], ["Pt", "1a", 0, 0, 0], ["P", "2i", 0.1791, 0.2589, 0.7324], ["S", "2i", 0.13, 0.8018, 0.188], ["S", "2i", 0.2363, 0.2496, 0.5093], ["S", "2i", 0.2482, 0.5091, 0.8087], ["S", "2i", 0.3166, 0.0203, 0.8442]]}}, "notes_on_the_results": {"notes": ["Through its 4 S, Pt shares edges with 2 P. Through its 4 S, P shares an edge with 1 Pt. That count leaves out K.", "No moments survive from a start with parallel spins.", "The band gap is direct, at the zone-boundary point k = (0.5, 0, 0). Here k is in the reciprocal axes of the conventional cell."], "on_the_method": {"known_error": "On compounds with a large volume per atom in our tests, it missed measured formation enthalpies by 0.06 eV per atom and volumes by 1.7% on average. Its competing phases and elements may have used any of our builds. Put on one zero, their energies agreed within 0.13 meV per atom in nine of ten, but about one magnetic run in fifty ended in another state."}}, "run_times": {"relaxation_and_ground_state": ["The learned potential PET-MAD, first guess at the structure, which DFT may not use (15 atoms): 14 s on 4 vCPUs (AMD EPYC).", "r²SCAN+rVV10 single point, 2 runs (15 atoms): 7 s (108 k-points) and 11 s (24 k-points, spin-polarised) on 16 vCPUs.", "r²SCAN+rVV10 single point (15 atoms, 18 k-points): 14 s on 4 vCPUs (Intel Xeon).", "r²SCAN+rVV10 relaxation (15 atoms, 24 k-points, 6 steps): 14 s on 16 vCPUs (Intel Xeon).", "r²SCAN+rVV10 single point with band energies, 2 runs (15 atoms, 24 k-points): 8 s (bands at 106 k-points) and 8 s (bands at 16 k-points) on 16 vCPUs.", "r²SCAN+rVV10+SOC single point with band energies (15 atoms, 18 k-points, bands at 13 k-points): 12 s on 16 vCPUs (Intel Xeon).", "Together these used 18 vCPU-minutes."]}}